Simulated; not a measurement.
{"formula": "BaTiO3", "space_group": "R3m", "property": "point defect", "of": {"defect": "Cl on O's site"}, "method": {"name": "DD-RSH-CAM supercell at one k-point, with the atoms relaxed from where r²SCAN left them after a search in PBEsol, and corrected for its size, with r²SCAN's changes of energy in a larger supercell of 130 atoms", "program": "VASP 6.6.1, with our DFT code for the band gap and the permittivities, and pydefect 0.10.1 for the correction", "known_error": "Seventeen donors' levels were 0.19 eV from measured ones on average, but the six deeper than 0.1 eV were 0.4 off and the worst 1.7; those tests had no larger supercell and no relaxation in the hybrid."}, "notes": ["Charges from +1 to −1 were calculated, in a supercell of 60 atoms whose images lie 9.8 Å apart. There, at one mean-value k-point, away from Γ, VASP relaxed eight defect structures with PBEsol, and then, with r²SCAN, the best at each charge that the defect held. A relaxation stops, often at its first step in the second functional, once it is predicted to gain under 4 meV more in the first or 8 meV in the second, and that gain is counted. One that runs out of steps may have up to 50 meV left. The size correction (after Kumagai and Oba) uses a static permittivity of 24 to 46 by axis.", "Only the nearest neighbours are listed, so longer bonds may be left out.", "The remaining notes are on the crystal's structure and ground state.", "The gap in r²SCAN is typically 20 to 30% too narrow, by our tests."], "caution": "Some of these results are doubtful; see the notes after them.", "structure": {"cell": {"a": 5.68, "c": 6.994}, "sites": [["Ba", "3a", 0, 0, 0], ["Ti", "3a", 0, 0, 0.4865], ["O", "9b", 0.1635, 0.8365, 0.3496]], "relaxed_in": "r²SCAN", "starting_structure": "a measured one from the Crystallography Open Database"}, "values": {"host_band_gap_eV": 5.22, "stable_charges": null, "transition_levels": [{"charges": "+1/0", "above_valence_band_eV": null, "below_conduction_band_eV": null}]}, "ground_state": {"method": "r²SCAN", "program": "our DFT code", "energy_above_hull_meV_per_atom": 0, "magnetic_order": "none"}, "notes_on_the_results": {"notes": ["VASP then relaxed the perfect cell and two of the defect's structures in DD-RSH-CAM, on the same lattice. The perfect cell's atoms moved by up to 0.03 Å, which gained 0.18 eV, and the defect's structures were given the same moves beforehand. The valence-band top is the perfect cell's highest level, moved by r²SCAN's step from its k-point to the true top. The gap of 5.22 eV is DD-RSH-CAM's by our DFT code on r²SCAN's structure, plus the 0.26 eV by which relaxing widened it at the cell's k-point. DD-RSH-CAM's share of exact exchange falls from 100% at short range to 19% at long range, which is the inverse of the crystal's electronic permittivity, and is half way between at 0.3 Å. Where a band edge is made of d levels whose shell isn't full, DD-RSH-CAM's gap can be far too wide: by 1 to 3 eV in the monoxides from MnO to NiO (Liu et al., 2020, J. Phys.: Condens. Matter 32, 015502). In our tests it is 0.7 eV too wide in TiO₂, whose shell is empty, and in LiCoO₂, whose cobalt has no moment, it is 6.5 eV where HSE06 gives 4.2.", "The study in r²SCAN has these doubts. An electron traps itself beside it by 0.22 eV, and in the perfect crystal by 0.27 eV, so the defect hardly binds it, and the energy and levels at a charge of 0 aren't counted. The hybrid started only from its structures, so a level beside a charge of 0 isn't settled here either.", "With r²SCAN, VASP also relaxed the states that are stable or nearly so in a larger supercell, of 130 atoms whose images lie 12.7 Å apart, and corrected them likewise. That changed their energies by −0.02 eV at +1 and +0.08 eV at 0. DD-RSH-CAM wasn't run in that cell, and its energies at those charges are given the same changes. A still larger cell might move a level by up to as much again, either way.", "As the Fermi level rises through the gap, the defect's charge seems to go from +1 to 0. (+1/0) isn't settled, and came out 3.83 eV above the valence-band top and 1.39 eV below the conduction-band bottom. No negative state was found to be stable in the gap (but no starting structure put a second electron into the first one's distortion).", "Counting from the valence-band top, the study from r²SCAN's energies, in HSE06's gap of 4.0 eV, has (+1/0) at 3.74 eV. That puts (+1/0) 0.22 eV below HSE06's conduction-band bottom. That study's energy at a charge of 0 isn't plain r²SCAN's, whose self-interaction tends to spread a carrier. The trapped electron's energy is taken from its orbital, as calculated in the same structure without that carrier. Not all of that study's levels are settled.", "At a charge of +1, it has 2 Ti at 2.36 Å and 4 Ba at 2.88 to 3.01 Å, where O had 2 Ti at 1.84 to 2.20 Å and 4 Ba at 2.76 to 2.95 Å. At a charge of 0, with one unpaired electron and 94% of the atoms' spin on one Ti, it has 2 Ti at 2.32 to 2.36 Å and 4 Ba at 2.91 to 3.00 Å, where O had 2 Ti at 1.84 to 2.20 Å and 4 Ba at 2.76 to 2.95 Å.", "The defect's own relaxation in DD-RSH-CAM gained 0.05 eV at +1 and 0.21 eV at 0.", "The following capture's numbers are only for information, and aren't settled, since its level isn't. At a charge of 0 the defect can capture a hole from the valence-band top, which frees 3.83 eV. The atoms then move, by 1.8 amu^½ Å in mass-weighted distance, and give 1.31 eV to phonons, so the emission peaks at 2.51 eV. Of that relaxation, 0.35 eV is the correction for the cell's size, mostly for the ions' polarisation beyond it. The motion and its forces are only those within the cell. By the forces that set off that motion, the phonons' mean energy is 79 meV, and so the Huang–Rhys factor is 17. That makes the band 0.76 eV wide at half its height in the cold, and 0.80 eV at 300 K. The two states' parabolas cross 1.2 eV up, which is the classical barrier to capture without light. Any error in DD-RSH-CAM's gap passes into these energies."]}, "run_times": {"this_property": ["Our DFT code, r²SCAN DFPT permittivity and Born charges with their ground state (5 atoms, 128 k-points, 128-point k-mesh for the density and further k-points of its own for the field's response): 5 s on 4 vCPUs (AMD EPYC).", "Our DFT code, RPA@r²SCAN dielectric matrix at one q-point with its ground state (5 atoms, 2×2×2 k-mesh, 585 empty bands, 150 eV screening cutoff): 3 s on 4 vCPUs (AMD EPYC).", "Our DFT code, DD-RSH-CAM single point (5 atoms, 128 k-points): 12 s on 16 vCPUs (AMD EPYC).", "Our DFT code, DD-RSH-CAM's screened stand-in single point with band energies (5 atoms, 128 k-points, bands at 2 k-points): 19 s on 16 vCPUs (AMD EPYC).", "Our DFT code, r²SCAN single point, 2 runs (5 atoms): 6 s (128 k-points) and 8 s (9×9×9 k-mesh) on 4 vCPUs (AMD EPYC).", "Our DFT code, HSE06 single point with band energies (5 atoms, 128 k-points, bands at 2 k-points): 14 s on 16 vCPUs (AMD EPYC).", "Our DFT code, r²SCAN single point with band energies (5 atoms, 250 k-points, bands at 4 k-points): 6 s on 4 vCPUs (AMD EPYC).", "Our DFT code, r²SCAN DFPT Γ-point phonons, permittivity and Born charges with their ground state (5 atoms, 128 k-points, 128-point k-mesh for the density and further k-points of its own for the field's response): 19 s on 4 vCPUs (AMD EPYC).", "pydefect, finite-size charge corrections, 16 runs: 2 to 3 s each on 4 vCPUs, summing to 36 s.", "Its runs, timed or not, include those on the perfect crystal, and the semilocal search for the defect's structures."]}}